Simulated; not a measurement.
{"formula": "FeWO4", "space_group": "P2/c", "property": "relaxed structure and ground state", "method": {"name": "r²SCAN0", "program": "dft", "in_general": "The crystal is relaxed with density functional theory in a plane-wave PAW code, using r²SCAN0, a hybrid of r²SCAN with a quarter of exact exchange, with spin. DFT starts from a learned potential's guess (PET-MAD or PET-OMat) where that lies near the starting structure, and from the starting structure too where the guess goes far. A few collinear magnetic orders are tried wherever a moment survives, and the relaxation keeps the starting symmetry unless such an order lowers it. All this is at 0 K, for perfectly ordered crystals, without zero-point energy, spin–orbit coupling, a Hubbard U or long-range dispersion forces. Here r²SCAN relaxes each crystal first and searches its magnetic orders. r²SCAN0 then relaxes it again on a coarser k-mesh, and its energy is corrected to the usual mesh by the change that r²SCAN shows between the two. In HSE06, where we tested it, that leaves an error of about 2 meV per atom in an insulator, and up to 20 in a metal. Where both functionals give a crystal no moments and a gap of over 0.15 eV, and r²SCAN shows that the coarser mesh displaces its structure, that is corrected in the same way."}, "values": {"volume_Å3_per_atom": 11.08, "density_g_per_cm3": 7.59, "formation_energy_eV_per_atom": -2.191, "band_gap_eV": 3.3, "least_direct_gap_eV": 3.36, "magnetic_order": "antiferromagnetic", "net_spin_moment_μB_per_formula_unit": 0.0, "largest_atomic_spin_moment_μB": 3.46}, "structure": {"cell": {"a": 4.73, "b": 5.687, "c": 4.943, "beta": 89.77}, "sites": [["Fe", "2e", 0, 0.1711, 0.25], ["W", "2f", 0.5, 0.6808, 0.25], ["O", "4g", 0.2476, 0.1254, 0.6071], ["O", "4g", 0.2877, 0.3935, 0.0651]], "relaxed_in": "r²SCAN0", "starting_structure": "a measured one from the Crystallography Open Database", "before_relaxation": {"space_group": "P2/c", "cell": {"a": 4.73, "b": 5.703, "c": 4.952, "beta": 90}, "sites": [["Fe", "2e", 0, 0.1744, 0.25], ["W", "2f", 0.5, 0.6799, 0.25], ["O", "4g", 0.2462, 0.1256, 0.6096], ["O", "4g", 0.2841, 0.395, 0.066]]}}, "measured": ["Measured at an unlisted temperature: a = 4.730 Å, b = 5.703 Å, c = 4.952 Å and β = 90.00° (Zeitschrift für Kristallographie 124, 192, 1967; COD 9008124). The relaxed volume is 0.5% smaller. In the measured cell, the relaxed fractional coordinates put every atom within 0.02 Å of its measured place."], "notes_on_the_results": {"notes": ["Relaxed FeWO₄: space group P2/c, 12 atoms in the primitive cell, 11.08 Å³ per atom, 7.59 g/cm³", "Neighbours: Fe has 6 O (2 at 2.07, 2 at 2.14 and 2 at 2.17 Å) [FeO₆ octahedron, angles 78 to 105°]. W has 6 O (2 at 1.77, 2 at 1.90 and 2 at 2.13 Å) [WO₆ octahedron, uneven bonds, angles 74 to 103°]. O1 has 1 W at 1.77 Å and 2 Fe at 2.14 and 2.17 Å. O2 has 2 W at 1.90 and 2.13 Å and 1 Fe at 2.07 Å. The shortest Fe–Fe distance is 3.15 Å, W–W 3.21 Å and Fe–W 3.52 Å.", "Formation energy: −2.191 eV per atom, from ferromagnetic bcc Fe (space group Im-3m), bcc W (space group Im-3m) and O₂ molecules.", "Magnetism: antiferromagnetic, with no net moment. Spins are opposed in half of the Fe–Fe pairs at 3.15 Å and in half at 4.48 Å. The spins form (101) layers 1.7 Å apart, two up and two down. The moments within atomic spheres, whose radii are about 0.4 of each atom's shortest bond and so grow with it, are Fe ±3.46 μB. r²SCAN searched the magnetic orders from 13 collinear starts, and its best with opposed spins was then relaxed in r²SCAN0, as were parallel spins. In r²SCAN0 it lies 5.3 meV per Fe below them. In r²SCAN itself, the best order with opposed spins lies 14.1 meV per Fe below parallel spins.", "This order strains the crystal by up to 2.0% and shifts atoms by up to 0.05 Å, which is averaged out in the structure above. Before that averaging, Fe has 6 O at 2.02 to 2.23 Å.", "r²SCAN had relaxed the crystal to 11.02 Å³ per atom.", "Band gap (r²SCAN0): 3.30 eV, indirect. The least direct gap is 3.36 eV. That is in the zone of the magnetic cell, which is twice as large as the crystal's primitive cell and folds its bands. On this structure r²SCAN's gap is 0.67 eV, and its least direct gap is 0.72 eV."]}, "run_times": {"this_calculation": ["r²SCAN single point, 8 runs (12 atoms): from 12 s (150 k-points, light settings) to 65 s (150 k-points, spin-polarised, light settings) on 4 vCPUs (Intel Xeon), summing to 5.9 min.", "r²SCAN single point, 19 runs (spin-polarised): from 8 s (24 atoms, 72 k-points, light settings) to 3.0 min (24 atoms, 32 k-points) on 16 vCPUs, summing to 10 min.", "r²SCAN single point (24 atoms, 160 k-points, spin-polarised): 8.3 min on 32 vCPUs (Intel Xeon).", "r²SCAN relaxation, 8 runs (spin-polarised): from 44 s (24 atoms, 144 k-points, 2 steps) to 6.9 min (24 atoms, 160 k-points, 12 steps) on 16 vCPUs (AMD EPYC), summing to 29 min.", "r²SCAN0 single point, 5 runs (24 atoms, spin-polarised): from 10 min to 25 min (both of those: 32 k-points) on 16 vCPUs, summing to 85 min.", "PBEsol+U single point, 4 runs (24 atoms, 12 k-points, spin-polarised): 23 to 49 s each on 4 vCPUs (Intel Xeon), summing to 2.2 min.", "PBEsol+U search for the lowest filling of the orbitals, 2 runs (24 atoms, 12 k-points, spin-polarised, light settings): 2.4 to 7.2 min each on 4 vCPUs (Intel Xeon).", "r²SCAN0 relaxation, 2 runs (24 atoms, 32 k-points, spin-polarised): 2.7 h (11 steps) and 2.9 h (13 steps) on 16 vCPUs.", "r²SCAN single point with band energies, 3 runs (24 atoms, 160 k-points, spin-polarised): from 50 s (bands at 15 k-points) to 93 s (bands at 222 k-points) on 16 vCPUs, summing to 3.7 min.", "r²SCAN0 single point with band energies (24 atoms, 36 k-points, bands at 6 k-points, spin-polarised): 13 min on 16 vCPUs (Intel Xeon).", "Together these used 134 vCPU-hours."]}}